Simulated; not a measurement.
{"formula": "Nb3C2", "space_group": "P-3m1", "property": "orbital make-up of the electronic states", "method": {"name": "r²SCAN, with Löwdin's projections of the states", "program": "our DFT code", "known_error": "In our tests on 61 crystals, our DFT code and VASP agreed within 0.05 eV on a centre and 1 point on a share nine times in ten, but another choice of orbitals often changes a share by 10 to 60% of itself, and typically moves a centre by 0.1 eV, or by 0.3 for an early metal's d and 0.7 for a metal's p."}, "notes": ["Our DFT code projects the states on free atoms' orbitals, made orthogonal by Löwdin's method, and our own script averages over energy, so counts and shares are approximate.", "A shell's centre is the mean energy of the middle 80% of its filled states, over all its element's atoms, and its marks are the means around their 10% and 90% points. Its count includes its share of the bonds, so a formally empty shell has one too.", "Energies are from the Fermi level, and states are counted down to −17 eV. A shell may have gaps between its marks, so its centre is a mean and needn't be a level. Weight in a distant band can pull a mark far out, and the centre too.", "Densities of states are of both spins, and are converged to about 5%, except beside narrow peaks and in dips. Those at the Fermi level are averaged over about 0.1 eV, so beside a steep edge they take in its tail.", "The rest of the states lies in shells that aren't named, such as most elements' outer s, or in no orbital, as between the atoms. Most metals' empty p shells aren't projected on, so their neighbours' counts and shares take in part of that weight."], "caution": "The crystal's structure or ground state is in some doubt; see the notes after the results.", "structure": {"cell": {"a": 3.147, "c": 30.295}, "sites": [["Nb", "2c", 0, 0, 0.1228], ["Nb", "2c", 0, 0, 0.2883], ["Nb", "2d", "1/3", "2/3", 0.042], ["Nb", "2d", "1/3", "2/3", 0.2059], ["Nb", "2d", "1/3", "2/3", 0.4584], ["Nb", "2d", "1/3", "2/3", 0.6239], ["C", "2c", 0, 0, 0.4193], ["C", "2d", "1/3", "2/3", 0.3322], ["C", "2d", "1/3", "2/3", 0.7549], ["C", "2d", "1/3", "2/3", 0.9169]], "relaxed_in": "r²SCAN", "starting_structure": "a guess, made by putting other elements into another crystal's structure, and relaxing or resizing it with learned potentials"}, "values": {"filled_shells": {"Nb 4d": {"electrons_per_atom": 4.0, "centre_eV": -3.27, "lower_mark_eV": null, "upper_mark_eV": -0.7}, "C 2p": {"electrons_per_atom": 3.2, "centre_eV": -4.51, "lower_mark_eV": -6.0, "upper_mark_eV": -2.3}}, "states_at_the_fermi_level_per_eV_per_atom": 0.35, "mean_states_per_eV_per_atom_in_ranges_from_the_fermi_level": {"−1.5 to 0 eV": 0.47, "−0.3 to 0 eV": 0.35, "0 to 0.3 eV": 0.32, "0 to 1.5 eV": 0.45}, "shares_at_the_fermi_level_percent": {"Nb 4d": 86, "C 2p": 9, "the rest": 5}, "states_at_the_fermi_level_per_eV_per_atom_of_its_element": {"Nb 4d": 0.5, "C 2p": 0.08}}, "ground_state": {"method": "r²SCAN", "program": "our DFT code", "energy_above_hull_meV_per_atom": 37, "magnetic_order": "none"}, "notes_on_the_results": {"notes": ["Part of Nb 4d lies far down, among the s bands, which pull its lower mark down to −8.2 eV, so that isn't given as a value.", "Within 1.5 eV of the Fermi level the density of states, per eV and atom and averaged over about 0.1 eV, is highest (0.72) at the lower end of that range. Within 1.5 eV of the Fermi level it is lowest (0.32) at +0.20 eV.", "The remaining notes are on the crystal's structure and ground state.", "Another structure of this formula, one from Alexandria in space group Fddd, lies 16 meV per atom below the crystal."]}, "run_times": {"this_property": ["Our DFT code, r²SCAN single point with density of states (20 atoms, 507 k-points, 1,728-point k-mesh for the density of states): 30 s on 16 vCPUs (AMD EPYC)."]}}